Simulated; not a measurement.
{"series": "Se on O's site in different crystals, at a charge of +4, as a scatterer of heat", "what_changes": "the host, in order of its own conductivity", "about": "These values are gathered from the members' own records, and the series may have further members that aren't given here. A pair of members is compared in the methods that have both. The methods disagree on it if two put it in opposite orders, each by more than any stated margin, and it's otherwise too close to tell if one is within that margin. Signs are counted likewise. A percentage is null where the mean size is within the margin. Agreement between methods doesn't show that they're right.", "quantities": [{"quantity": "the thermal resistivity that 1e20 defects per cm³ add at 300 K, in m K/kW", "methods_and_checks": ["Each value is from VASP's force constants in that method, our T-matrix for one defect, and phono3py's Boltzmann equation, with our own sum over the three lowest branches. HSE06 and PBEsol take part of their force constants from r²SCAN, so the three aren't independent. Scattering by free carriers is left out, and for dopants that give them the measured added resistivity is typically four times r²SCAN's. For other impurities r²SCAN's is typically off by a factor of 1.6, either way. Both missed our pass mark of 1.5. Defects nearly always lower the conductivity, so the tally of signs says little here."], "members": [{"member": "In2O3", "note": "In r²SCAN the guest has moved 1.8 Å off the site of the O that it replaces, so it isn't a plain substitution, and is more like an interstitial beside a vacancy.", "r²SCAN": 73.8, "HSE06": 77.4, "PBEsol": 80.5}, {"member": "Al2O3", "note": "In r²SCAN the guest has moved 1.2 Å off the site of the O that it replaces, so it isn't a plain substitution, and is more like an interstitial beside a vacancy.", "r²SCAN": 19.7, "HSE06": 20.0, "PBEsol": 20.8}], "agreement": {"all methods": {"on_each_member's_sign": {"agree": 2, "disagree": 0}, "on_each_pair's_order": {"agree": 1, "disagree": 0}}, "HSE06 against r²SCAN": {"on_each_member's_sign": {"agree": 2, "disagree": 0}, "on_each_pair's_order": {"agree": 1, "disagree": 0}, "mean_difference": 1.95, "mean_absolute_difference_as_percent_of_the_mean_size": 4.2, "mean_absolute_difference_in_changes_between_members_as_percent_of_their_mean_size": 6.1}, "PBEsol against r²SCAN": {"on_each_member's_sign": {"agree": 2, "disagree": 0}, "on_each_pair's_order": {"agree": 1, "disagree": 0}, "mean_difference": 3.9, "mean_absolute_difference_as_percent_of_the_mean_size": 8.3, "mean_absolute_difference_in_changes_between_members_as_percent_of_their_mean_size": 10.4}}}, {"quantity": "the fall in the conductivity, as a mean over directions, at 300 K with 1e20 defects per cm³, in per cent", "methods_and_checks": ["Each value is from VASP's force constants in that method, our T-matrix for one defect, and phono3py's Boltzmann equation, with our own sum over the three lowest branches. HSE06 and PBEsol take part of their force constants from r²SCAN, so the three aren't independent. Scattering by free carriers is left out, and for dopants that give them the measured added resistivity is typically four times r²SCAN's. For other impurities r²SCAN's is typically off by a factor of 1.6, either way. Both missed our pass mark of 1.5. Defects nearly always lower the conductivity, so the tally of signs says little here."], "members": [{"member": "In2O3", "note": "In r²SCAN the guest has moved 1.8 Å off the site of the O that it replaces, so it isn't a plain substitution, and is more like an interstitial beside a vacancy.", "r²SCAN": 48.7, "HSE06": 48.7, "PBEsol": 49.6}, {"member": "Al2O3", "note": "In r²SCAN the guest has moved 1.2 Å off the site of the O that it replaces, so it isn't a plain substitution, and is more like an interstitial beside a vacancy.", "r²SCAN": 43.3, "HSE06": 42.4, "PBEsol": 42.8}], "agreement": {"margin": 1.0, "all methods": {"on_each_member's_sign": {"agree": 2, "disagree": 0}, "on_each_pair's_order": {"agree": 1, "disagree": 0}}, "HSE06 against r²SCAN": {"on_each_member's_sign": {"agree": 2, "disagree": 0}, "on_each_pair's_order": {"agree": 1, "disagree": 0}, "mean_difference": -0.45, "mean_absolute_difference_as_percent_of_the_mean_size": 1.0, "mean_absolute_difference_in_changes_between_members_as_percent_of_their_mean_size": 16.7}, "PBEsol against r²SCAN": {"on_each_member's_sign": {"agree": 2, "disagree": 0}, "on_each_pair's_order": {"agree": 1, "disagree": 0}, "mean_difference": 0.2, "mean_absolute_difference_as_percent_of_the_mean_size": 1.5, "mean_absolute_difference_in_changes_between_members_as_percent_of_their_mean_size": 25.9}}}, {"quantity": "the guest's mean stiffness against being moved alone, as a change in per cent from that of the atom that it replaces", "methods_and_checks": ["Each value is from VASP's force constants in that method, our T-matrix for one defect, and phono3py's Boltzmann equation, with our own sum over the three lowest branches. HSE06 and PBEsol take part of their force constants from r²SCAN, so the three aren't independent. Scattering by free carriers is left out, and for dopants that give them the measured added resistivity is typically four times r²SCAN's. For other impurities r²SCAN's is typically off by a factor of 1.6, either way. Both missed our pass mark of 1.5."], "members": [{"member": "In2O3", "note": "In r²SCAN the guest has moved 1.8 Å off the site of the O that it replaces, so it isn't a plain substitution, and is more like an interstitial beside a vacancy.", "r²SCAN": 73.0, "HSE06": 86.0, "PBEsol": 69.0}, {"member": "Al2O3", "note": "In r²SCAN the guest has moved 1.2 Å off the site of the O that it replaces, so it isn't a plain substitution, and is more like an interstitial beside a vacancy.", "r²SCAN": 30.0, "HSE06": 38.0, "PBEsol": 31.0}], "agreement": {"margin": 2.0, "all methods": {"on_each_member's_sign": {"agree": 2, "disagree": 0}, "on_each_pair's_order": {"agree": 1, "disagree": 0}}, "HSE06 against r²SCAN": {"on_each_member's_sign": {"agree": 2, "disagree": 0}, "on_each_pair's_order": {"agree": 1, "disagree": 0}, "mean_difference": 10.5, "mean_absolute_difference_as_percent_of_the_mean_size": 20.4, "mean_absolute_difference_in_changes_between_members_as_percent_of_their_mean_size": 11.6}, "PBEsol against r²SCAN": {"on_each_member's_sign": {"agree": 2, "disagree": 0}, "on_each_pair's_order": {"agree": 1, "disagree": 0}, "mean_difference": -1.5, "mean_absolute_difference_as_percent_of_the_mean_size": 4.9, "mean_absolute_difference_in_changes_between_members_as_percent_of_their_mean_size": 11.6}}}]}